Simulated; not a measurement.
{"formula": "NiRh4Zn5", "space_group": "P4/mmm", "property": "plasma frequency and Fermi velocity", "method": {"name": "r²SCAN", "program": "The DFT code and BoltzTraP2 26.3.1", "known_error": "In our tests on 28 metals, its plasma frequencies missed the measured ones by 13% in the median and were mostly too high, most of all in the magnets Fe and FeSn, at 1.7 and 2.6 times the measured."}, "notes": ["BoltzTraP2 interpolated the bands from 162 irreducible k-points. The sums over the Fermi surface are at 300 K, without spin–orbit coupling. The plasma frequency is Drude's, unscreened. All electrons are taken to have one mean free path λ, which isn't calculated. Correlations that make electrons heavier are left out."], "structure": {"cell": {"a": 2.969, "c": 14.71}, "sites": [["Ni", "1a", 0, 0, 0], ["Rh", "2g", 0, 0, 0.1925], ["Rh", "2g", 0, 0, 0.398], ["Zn", "1d", 0.5, 0.5, 0.5], ["Zn", "2h", 0.5, 0.5, 0.0924], ["Zn", "2h", 0.5, 0.5, 0.2955]], "relaxed_in": "r²SCAN", "starting_structure": "a calculated one from the Alexandria database"}, "values": {"plasma_frequency_eV": 5.79, "rms_fermi_velocity_1e5_m_per_s": 6.38, "resistivity_times_mean_free_path_1e-16_ohm_m2": 9.83, "lowest_plasma_frequency_eV": 4.47, "highest_plasma_frequency_eV": 6.35, "resistivity_times_mean_free_path_along_best_axis_1e-16_ohm_m2": 7.99, "resistivity_times_mean_free_path_along_worst_axis_1e-16_ohm_m2": 18.2}, "ground_state": {"method": "r²SCAN", "program": "dft", "energy_above_hull_meV_per_atom": 4, "magnetic_order": "none"}, "notes_on_the_results": {"notes": ["The plasma frequency is 6.35 eV in the ab plane and 4.47 along c, with a root mean square of 5.79. On their own k-mesh, these sums have 0.41 states per eV and atom at the Fermi level.", "The resistivity times λ is 7.99 × 10⁻¹⁶ Ω m² in the ab plane and 18.2 along c, with a harmonic mean of 9.83."]}, "run_times": {"this_property": ["r²SCAN single point with band energies (10 atoms, 507 k-points, bands at 77 k-points): 19 s on 4 vCPUs (AMD EPYC).", "r²SCAN single point with band energies, 2 runs (10 atoms, 507 k-points): 9 s (bands at 162 k-points) and 16 s (bands at 320 k-points) on 16 vCPUs (AMD EPYC).", "BoltzTraP2, band interpolation and Boltzmann transport, 2 runs (10 atoms, 13 bands): 14 s (77 irreducible k-points) and 15 s (162 irreducible k-points) on 4 vCPUs (AMD EPYC).", "Together these used 9.9 vCPU-minutes."]}}